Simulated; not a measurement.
{"material": "amorphous Si₃₅Hf₃₄La₃₁ oxynitride with 29% N", "nominal_atomic_percent": {"Hf": 13.02, "La": 11.87, "N": 17.89, "O": 43.81, "Si": 13.4}, "how_its_cells_were_made": "The learned potential PET-MAD-S 1.6 cooled 6 melts of about 100 atoms (starting temperature 4100 to 4500 K) at 91 to 99 K/ps, with its pressure corrected to DFT's, to 45% of their starting temperature, and then to 300 K in a few ps. VASP, in r²SCAN+rVV10 without spin, then relaxed each glass's atoms and volume at 0 K. Springs kept the hot anions from pairing. So fast a quench leaves more disorder than a real glass has, and the composition may really crystallise or unmix.", "cell": "Number 1 of 6. One cell's values scatter about the glass's.", "atoms_in_the_cell": {"Hf": 13, "La": 12, "N": 18, "O": 43, "Si": 13}, "structure": {"method": "A learned potential's quench, last relaxed in r²SCAN+rVV10 by our DFT code.", "cubic_cell_side_angstrom": 11.139, "positions_angstrom": {"Hf": [[11.07, 8.02, 3.39], [7.53, 7.48, 3.56], [0.4, 0.77, 8.66], [9.31, 2.54, 0.06], [6.5, 5.02, 9.49], [9.2, 2.18, 4.46], [9.1, 11.06, 2.05], [6.43, 1.5, 1.24], [2.62, 5.99, 9.38], [7.25, 4.28, 2.22], [11.13, 10.99, 5.22], [10.72, 5.76, 0.17], [10.15, 4.86, 3.07]], "La": [[7.93, 10.88, 9.13], [4.27, 4.84, 4.09], [3.62, 2.35, 8.57], [6.22, 11.05, 4.75], [6.08, 3.17, 6.51], [1.27, 3.25, 5.78], [8.7, 5.65, 6.16], [0.28, 8.26, 7.68], [3.29, 9.02, 4.28], [5.52, 7.51, 7.52], [1.26, 10.39, 1.07], [3.49, 3.07, 1.24]], "N": [[10.26, 9.15, 1.87], [0.35, 6.24, 2.13], [11.05, 3.03, 3.46], [3.17, 10.0, 10.82], [8.49, 4.18, 4.19], [8.79, 5.29, 9.04], [5.6, 3.05, 2.36], [10.51, 1.23, 1.13], [1.9, 1.23, 2.26], [10.8, 3.72, 10.0], [6.93, 10.99, 2.28], [9.38, 4.52, 1.23], [2.58, 4.03, 10.05], [7.64, 8.28, 1.69], [9.43, 6.82, 3.9], [5.43, 10.38, 9.05], [9.48, 7.33, 10.85], [9.68, 0.28, 3.85]], "O": [[7.83, 10.19, 6.82], [1.82, 6.61, 0.07], [3.93, 0.13, 3.78], [10.41, 1.74, 5.95], [3.92, 6.88, 5.57], [9.77, 1.24, 9.34], [6.38, 5.81, 3.28], [2.15, 5.93, 7.39], [7.87, 9.41, 4.3], [10.62, 4.54, 7.12], [4.79, 1.0, 0.06], [7.02, 7.16, 9.42], [1.76, 0.94, 5.04], [6.58, 5.39, 7.14], [3.19, 2.79, 3.85], [5.01, 0.94, 6.94], [5.9, 3.25, 8.81], [7.6, 1.58, 10.72], [4.62, 5.96, 9.21], [1.04, 3.38, 1.0], [8.75, 9.99, 11.1], [5.67, 9.59, 0.42], [5.49, 8.82, 3.13], [3.14, 5.42, 2.07], [6.71, 4.57, 0.24], [1.42, 7.74, 5.56], [1.43, 2.2, 7.81], [1.99, 5.31, 4.79], [1.53, 1.55, 10.31], [7.4, 1.72, 5.29], [2.19, 7.99, 2.41], [2.61, 8.16, 8.75], [0.27, 6.05, 9.2], [0.88, 10.0, 9.58], [8.22, 2.24, 1.99], [10.05, 8.99, 5.62], [1.01, 9.78, 3.88], [0.17, 10.58, 7.2], [2.97, 10.75, 8.14], [9.22, 7.88, 8.15], [3.87, 3.55, 6.5], [7.5, 7.68, 5.92], [4.7, 9.57, 6.41]], "Si": [[2.35, 6.44, 5.89], [4.58, 10.68, 7.62], [6.37, 9.42, 1.86], [2.0, 6.52, 1.7], [8.42, 9.09, 5.81], [1.19, 3.16, 10.47], [0.47, 2.18, 2.11], [10.41, 4.78, 8.71], [8.64, 6.98, 9.39], [9.05, 8.58, 0.76], [2.72, 1.23, 3.75], [2.49, 9.67, 9.37], [4.74, 10.54, 10.63]]}}, "density": {"method": "The volume that VASP's r²SCAN+rVV10 gave after the learned potential's quench.", "known_error": "It was 4% from the measured density (root mean square) in 45 oxide glasses and dense films.", "g_per_cm3": 6.36}, "thermal_conductivity": {"method": "Calculated by the harmonic theory of Allen and Feldman, in r²SCAN+rVV10 without spin, by our plane-wave PAW DFT code. That relaxed the cell's atoms again at its volume, to 0.003 eV/Å, and found its force constants by perturbation theory, at 500 eV and Γ. They were interpolated to 4×4×4 wavevectors, with the long-ranged forces of the Born charges. A mode's diffusivity sums its couplings to the others by the heat flux, and we gave that sum's delta function a Gaussian's standard deviation of 1.2 meV, which is four spacings of the lower half of the modes. The modes have Bose–Einstein statistics, and the structure is frozen at every temperature. Anharmonicity, the long free paths of sound waves, any electrons' heat and a film's interfaces are left out.", "known_error": "It usually reads low, and it failed its check on films. For about 55 bulk oxide glasses at room temperature, it gave a median 0.8 of the measured value, and 0.65 to 1.1 for eight in ten. About a quarter of those were measured as diffusivities, which we multiplied by our own heat capacities. For 19 oxide and nitride films the median was 0.8 too, but that range was 0.5 to 1.6, and it predicted the changes between one laboratory's films no better than assuming none. In–Zn and In–Ga–Zn oxides read 0.45 to 0.75, and no oxide of Hf or Zr could be checked. Other temperatures are nearly unchecked, and the cold values can be much lower still, as Si₃N₄'s was at 100 K.", "cautions": ["Some of these results are doubtful; see the notes after them."], "at_300_k_w_per_m_k": 0.645, "along_x_y_and_z_at_300_k_w_per_m_k": [0.65, 0.658, 0.628], "by_temperature_w_per_m_k": {"100 K": 0.357, "150 K": 0.467, "200 K": 0.546, "250 K": 0.603, "300 K": 0.645, "400 K": 0.701, "500 K": 0.733, "600 K": 0.753}, "notes_on_the_results": {"cautions": ["In this cell, some interpolated modes away from Γ are imaginary, and are left out."]}}, "dielectric_response": {"method": "Perturbation theory in r²SCAN+rVV10 by our DFT code, on a shifted 2×2×2 mesh, with the ions' part from the harmonic modes at Γ. One soft mode can dominate that part in a cell.", "known_error": "These weren't themselves checked against measurements. In 356 oxide cells both constants were a median 2% above those of a method in VASP, whose static constant erred by about 25% against measured oxides. That one was 1.6 to 1.8 times too high for five of nine films with much La or Zr, and only 0.4 to 0.6 of the four highest measured constants, those of Nb₂O₅, SrTa₂O₆, LaLuO₃ and a bismuth borate.", "electronic_dielectric_constant": 4.23, "static_dielectric_constant": 23.1, "mean_born_charges_e": {"Hf": 4.43, "La": 4.2, "N": -2.73, "O": -2.35, "Si": 3.25}}, "run_times": ["r²SCAN+rVV10 relaxation, perturbation theory with a field and Allen–Feldman sums in our DFT code (99 atoms): 764 s on 16 vCPUs (AMD EPYC)."]}